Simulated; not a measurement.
{"formula": "Na10YbSn12", "space_group": "I-43m", "property": "orbital make-up of the electronic states", "method": {"name": "r²SCAN, with Löwdin's projections of the states", "program": "our DFT code", "known_error": "In our tests on 61 crystals, our DFT code and VASP agreed within 0.05 eV on a centre and 1 point on a share nine times in ten, but another choice of orbitals often changes a share by 10 to 60% of itself, and typically moves a centre by 0.1 eV, or by 0.3 for an early metal's d and 0.7 for a metal's p."}, "notes": ["Our DFT code projects the states on free atoms' orbitals, made orthogonal by Löwdin's method, and our own script averages over energy, so counts and shares are approximate.", "A shell's centre is the mean energy of the middle 80% of its filled states, over all its element's atoms, and its marks are the means around their 10% and 90% points. Its count includes its share of the bonds, so a formally empty shell has one too.", "Energies are from the valence-band top, and states are counted down to −12 eV, or −17 for Yb 5d, Sn 5s and Sn 5p. A shell may have gaps between its marks, so its centre is a mean and needn't be a level. Weight in a distant band can pull a mark far out, and the centre too.", "The shares of the highest filled and the lowest empty state are means over any states that are degenerate with them. Those within 0.3 eV can differ, since a flatter band nearby can outweigh that state.", "The rest of the states lies in shells that aren't named, such as most elements' outer s, or in no orbital, as between the atoms. Most metals' empty p shells aren't projected on, so their neighbours' counts and shares take in part of that weight.", "The d shell of Yb is wide enough to take in part of the neighbours' states, so its weight in the filled states can be too high.", "These states are calculated without spin–orbit coupling, which would split Sn 5p and Yb 4f, and could mix or swap the make-up of the band edges.", "The remaining notes are on the crystal's structure and ground state.", "r²SCAN binds trivalent Yb too weakly, by about 0.6 eV for each Yb atom beyond its usual error, and divalent YbCl₂ by 0.4, in our tests against measurement. It also puts Yb's filled 4f levels too high, which narrows the gap of a compound of divalent Yb or closes it.", "The ground state's band edges weren't searched for again with spin–orbit coupling, so its gap with that may be too wide. The ground state's two gaps alone don't show whether spin–orbit coupling has inverted the bands.", "With spin–orbit coupling a gap in r²SCAN is usually too narrow, unless the bands are inverted, so it needn't be nearer the real one than the gap without."], "values": {"filled_shells": {"Yb 5d": {"electrons_per_atom": 1.8, "centre_eV": -3.88, "lower_mark_eV": -8.0, "upper_mark_eV": -0.7}, "Yb 4f": {"electrons_per_atom": 13.8, "centre_eV": -0.03, "lower_mark_eV": -0.1, "upper_mark_eV": 0.0}, "Sn 5s": {"electrons_per_atom": 1.5, "centre_eV": -6.86, "lower_mark_eV": -9.3, "upper_mark_eV": -3.0}, "Sn 5p": {"electrons_per_atom": 3.0, "centre_eV": -2.03, "lower_mark_eV": -6.0, "upper_mark_eV": -0.7}}, "shares_within_0.3_eV_of_the_valence_band_top_percent": {"Yb 4f": 97, "Sn 5p": 2}, "shares_within_0.3_eV_of_the_conduction_band_bottom_percent": {"Sn 5p": 51, "Sn 5s": 16, "Yb 5d": 6, "Yb 4f": 5, "the rest": 22}, "shares_of_the_highest_filled_state_percent": {"Yb 4f": 100}, "shares_of_the_lowest_empty_state_percent": {"Sn 5p": 49, "Sn 5s": 17, "Yb 4f": 8, "Yb 5d": 5, "the rest": 21}}, "structure": {"cell": {"a": 11.194}, "sites": [["Na", "8c", 0.1941, 0.1941, 0.1941], ["Na", "12d", 0.25, 0.5, 0], ["Yb", "2a", 0, 0, 0], ["Sn", "24g", 0.0907, 0.0907, 0.7219]], "relaxed_in": "r²SCAN", "starting_structure": "a measured one from the Crystallography Open Database"}, "ground_state": {"method": "r²SCAN", "program": "our DFT code", "energy_above_hull_meV_per_atom": 0, "magnetic_order": "none"}, "notes_on_the_results": {"notes": ["The remaining notes are on the crystal's structure and ground state.", "At its size, the gap in r²SCAN is typically 20 to 40% too narrow, by our tests, and can be under half the real one."]}, "run_times": {"this_property": ["Our DFT code, r²SCAN single point with density of states (23 atoms, 4×4×4 k-mesh, 7×7×7 k-mesh for the density of states): 52 s on 16 vCPUs (AMD EPYC)."]}}